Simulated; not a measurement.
{"formula": "As2Se2S", "space_group": "R3m", "property": "Bader charges", "method": {"name": "r²SCAN+rVV10, with Bader's analysis of the density", "program": "our DFT code", "known_error": "In our tests on over 100 crystals, our DFT code's and VASP's mean charges of an element differed by 0.01 e in the median, and by about 0.3 e at most, in perchlorates, where our DFT code's match a calculation with all the electrons."}, "notes": ["Sites are numbered by element in the order of the structure's list, and are given only where an element's atoms differ by 0.05 e or more.", "A Bader charge is not an oxidation state: in a salt it's usually smaller, and in an alloy it also counts how the atoms share the space.", "Our own script averages the atoms' charges, and gives any maximum of the density on a bond between two like atoms of a non-metal or metalloid to those atoms."], "caution": "The crystal's structure or ground state is in some doubt; see the notes after the results.", "values": {"mean_charges_e": {"As": 0.7, "Se": -0.42, "S": -0.56}, "charges_of_unlike_sites_e": {"As1": 0.61, "As2": 0.79, "Se1": -0.33, "Se2": -0.51}, "mean_basin_volumes_Å3": {"As": 16.8, "Se": 25.6, "S": 25.9}}, "structure": {"cell": {"a": 3.719, "c": 27.732}, "sites": [["As", "3a", 0, 0, 0], ["As", "3a", 0, 0, 0.2053], ["Se", "3a", 0, 0, 0.3865], ["Se", "3a", 0, 0, 0.602], ["S", "3a", 0, 0, 0.8248]], "relaxed_in": "r²SCAN+rVV10", "starting_structure": "a calculated one from the Open Quantum Materials Database"}, "ground_state": {"method": "r²SCAN+rVV10", "program": "our DFT code", "energy_above_hull_meV_per_atom": 79, "magnetic_order": "none"}, "notes_on_the_results": {"notes": ["The remaining notes are on the crystal's structure and ground state.", "Another structure of this formula, one from our own calculations in space group P1, lies 77 meV per atom below the crystal.", "At its size, the gap in r²SCAN+rVV10 is typically 20 to 40% too narrow, by our tests, and can be under half the real one."]}, "run_times": {"this_property": ["Our DFT code, r²SCAN+rVV10 single point with Bader charges (5 atoms, 432 k-points): 18 s on 4 vCPUs (AMD EPYC)."]}}